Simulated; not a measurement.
{"formula": "Zr2Pd2In", "space_group": "P4_2/mnm", "property": "optical response and colour of a metal", "method": {"name": "r²SCAN", "program": "dft", "known_error": "In our tests on 21 metals, its reflectance near 633 nm missed the measured one by 4 percentage points in the median, but by 19 to 28 in copper, TiN and AuAl₂, and in an earlier test by 38 in VN."}, "notes": ["The spectrum is that of independent particles, without local fields or spin–orbit coupling. The free electrons' damping isn't calculated, but taken as 0.1 eV. The transitions between bands are smeared by 0.1 eV, and their lifetimes, which would smooth peaks and dips, are left out.", "A reflectance is a flat surface's at normal incidence, and the colour is that of its mirror reflection in daylight. They and ε are means over polarisations. The film is free-standing and has that mean ε, and the sunlight is AM1.5G. The sphere is far smaller than the wavelength, and a value for a range is a mean over photon energy.", "The lowest plasmon is taken as the first energy at which ε₁ rises through zero with an ε₂ under 2, or under 5 if that zero is sharp. The strongest peak of energy loss can lie far higher. Over 8 eV ε₁ often grazes zero, so the plasmon can be many eV wide, and another zero could have counted. Its energy hasn't been tested against measurement."], "caution": "The crystal's structure or ground state is in some doubt; see the notes after the results.", "values": {"unscreened_plasma_energy_of_free_electrons_eV": 3.03, "least_unscreened_plasma_energy_over_polarisations_eV": 2.39, "polarisation_of_plasmon_and_onset": "along c", "lowest_plasmon_eV": 13.05, "interband_onset_eV": null, "reflectance_percent": {"450 nm": 53, "550 nm": 56, "633 nm": 55, "650 nm": 54}, "permittivity_at_633_nm": {"ε1": 3.6, "ε2": 25}, "interband_ε2": {"0.5 eV": 53, "0.75 eV": 38, "1 eV": 35, "1.25 eV": 33, "1.5 eV": 27, "2 eV": 25, "3 eV": 14, "5 eV": 11}, "colour_CIELAB": {"L*": 79, "a*": -2, "b*": 3, "C*": 3}, "sunlight_absorbed_by_an_opaque_piece_percent": 42, "daylight_through_a_10_nm_film_percent": 19, "width_of_hyperbolic_range_eV": 0.0, "absorption_of_a_small_sphere_in_water_um2_per_um3": {"400 to 700 nm": 14, "700 to 1350 nm": 4.7}, "mean_interband_ε2_from_800_to_2500_nm": 36}, "structure": {"cell": {"a": 7.483, "c": 6.877}, "sites": [["Zr", "4f", 0.1546, 0.1546, 0], ["Zr", "4g", 0.3145, 0.6855, 0], ["Pd", "8j", 0.3706, 0.3706, 0.2185], ["In", "4d", 0, 0.5, 0.25]], "relaxed_in": "r²SCAN", "starting_structure": "a calculated one from the Alexandria database"}, "ground_state": {"method": "r²SCAN", "program": "dft", "energy_above_hull_meV_per_atom": 0, "magnetic_order": "none"}, "notes_on_the_results": {"notes": ["The free electrons' plasma energy is 3.03 eV (2.4 across c and 4.0 along c). The plasmon is given for light polarised along c, where the crystal conducts best. That polarisation's ε₁ first rises through zero at 1.71 eV, but with an ε₂ of 18 that is too damped to count as a plasmon. The lowest zero that is sharp, or has little loss, is the plasmon at 13.05 eV.", "For light polarised along c, the ε₂ of the transitions between bands is already over 1 at 0.3 eV, the lowest energy that is looked at, so no onset is given. A clear window, in which it stays under 1 just above the plasmon, is looked for only where the plasmon lies under 5 eV.", "At 633 nm, depending on the polarisation, it reflects 57% across c and 50% along c, a contrast of 7 points.", "The absorption of a small sphere of it in water has no strong, clear peak between 0.5 and 5 eV, but rises to 46 μm² per μm³ by 5 eV. The sphere's plasmon needs ε₁ near −3.5 and a small ε₂.", "From 0.44 eV to 1.71 eV, ε₁ is negative for one polarisation and positive for another, and that is the widest of several such stretches. But to count as hyperbolic it has to be larger in size than ε₂ in both, and no such range is 0.05 eV wide. Within that stretch it comes nearest at 0.88 eV, where ε is 16 + 37i across c and −16 + 37i along c.", "The remaining notes are on the crystal's structure and ground state.", "Learned potentials relaxed some other structures of this formula and put them higher, and DFT didn't calculate them, so one may still be lower."]}, "run_times": {"this_property": ["r²SCAN single point with independent-particle optics (20 atoms, 144 k-points, 36-point k-mesh for the optics, 339 bands, k·p interpolation between the k-points): 4.9 min on 4 vCPUs (Intel Xeon)."]}}